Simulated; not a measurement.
{"formula": "K2Ca2(CO3)3", "space_group": "R3", "property": "large polarons", "method": {"name": "r²SCAN, by Fröhlich's model and Feynman's solution of it, from the band masses, the Born charges and the vibrations at Γ", "program": "dft", "known_error": "In our tests on six simple semiconductors and halides, the electrons' coupling lay within 20% of the value that follows from measurements in five (listed by Devreese, arXiv:cond-mat/0004497) and was half of it in CuCl (whose measured phonon we took from memory), and holes, edges of d or f bands and compounds of Pb, Bi or Po weren't tested."}, "notes": ["Masses are in electron masses, at the polar phonons' energy from each band edge, and α is the Fröhlich coupling. The model leaves out short-range forces, which can trap a carrier whatever its α.", "The remaining notes are on the crystal's structure and ground state.", "The gap in r²SCAN is typically 20 to 30% too narrow, by our tests."], "caution": "Some of these results are doubtful; see the notes after them.", "structure": {"cell": {"a": 13.024, "c": 8.598}, "sites": [["K", "3a", 0, 0, 0], ["K", "9b", 0.0175, 0.4361, 0.7522], ["Ca", "3a", 0, 0, 0.4236], ["Ca", "9b", 0.0603, 0.6033, 0.3038], ["C", "9b", 0.141, 0.668, 0.9262], ["C", "9b", 0.1945, 0.474, 0.4108], ["O", "9b", 0.0042, 0.7286, 0.1714], ["O", "9b", 0.0364, 0.2404, 0.7752], ["O", "9b", 0.0735, 0.8538, 0.3718], ["O", "9b", 0.1615, 0.0673, 0.6064], ["O", "9b", 0.1623, 0.0836, 0.2345], ["O", "9b", 0.2013, 0.7453, 0.515]], "relaxed_in": "r²SCAN", "starting_structure": "a measured one from the Crystallography Open Database"}, "values": {"electron_frohlich_coupling": 4.24, "electron_polaron_binding_meV": 203, "electron_polaron_mass_m_e": 2.0, "hole_frohlich_coupling": 13.8, "hole_polaron_binding_meV": null, "hole_polaron_mass_m_e": null, "mean_longitudinal_polar_phonon_meV": 45}, "ground_state": {"method": "r²SCAN", "program": "dft", "energy_above_hull_meV_per_atom": 7, "magnetic_order": "none"}, "notes_on_the_results": {"notes": ["ε∞ is 2.50 and ε₀ is 7.63, and 1/ε∞ − 1/ε₀, as a mean over directions, is 0.268. The longitudinal polar modes that screen most lie between 18 and 189 meV. One mean stands for them only roughly.", "Electrons, at Γ: the conductivity mass is 0.70, and α uses ⟨√m⟩² = 0.70. Summed over the polar modes, α is 4.24, and with a mean phonon of 45 meV the length √(ħ/2mω) is 11.0 Å. The polaron is bound by 203 meV, and its mass is 2.0.", "Holes, at Γ: the conductivity mass is 7.6, and α uses ⟨√m⟩² = 7.4. Summed over the polar modes, α is 13.79, and with a mean phonon of 45 meV the length √(ħ/2mω) is 3.4 Å. The polaron is bound by 1040 meV, and its mass is 4300. The polaron's binding and mass count as no value, since so strongly coupled a carrier may well trap itself and hop, which a large polaron's model doesn't describe."]}, "run_times": {"this_property": ["r²SCAN DFPT Γ-point phonons, permittivity and Born charges with their ground state (32 atoms, 3×3×3 k-mesh, further k-points of its own for the field's response): 99 s on 16 vCPUs (Intel Xeon).", "r²SCAN single point with band energies (32 atoms, 3×3×3 k-mesh, bands at 77 k-points): 37 s on 16 vCPUs (Intel Xeon).", "Together these used 36 vCPU-minutes."]}}